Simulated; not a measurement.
{"formula": "MgZn3Se4", "space_group": "P-43m", "property": "a dopant's or impurity's charge states, levels and formation energy", "of": {"defect": "Cu on Zn's site"}, "series": ["Guests on Zn's site in MgZn3Se4 (P-43m)", "Cu on Zn's site in different crystals"], "results": {"r²SCAN": {"method": {"name": "r²SCAN supercell at one k-point, searched from several starting structures in PBEsol, corrected for its size, and set against HSE06's band edges, with the energies of the states that are stable or nearly so from a larger supercell of 96 atoms", "program": "VASP 6.6.1 for the supercells and the alignment of the band edges, and our DFT code for the host's permittivities, gap in HSE06 and competing phases, with our own scripts for the search, the relaxations and the size correction", "known_error": "As it's run here, against 45 measured levels of 3d metals on a site (19 in Si or Ge), this method was 0.21 eV off on average, or 17% of the gap (101% at worst), and mostly too high, where guessing mid-gap is 24% off. Any that it didn't find in the gap (8) count as at its edge. That missed our pass mark, since it often mistook the change from one guest to another. As it's run here, 30 levels of 3d metals were 0.19 eV from measured ones on average, or 22% of their mean depth, and mostly too high. Any that it didn't find in the gap (1) count as at its edge. The tests of the method as it's run here weren't blind: the calculation, and our rules for which values count, were refined after results on those cases had been seen, though nothing was fitted to them. With earlier builds and no larger supercell, a blind test passed our mark on 28 levels of Ti to Cu, nearly all in tetrahedral semiconductors, whose depths were 0.18 eV from measured ones on average (21% of the mean depth), though both in gaps of over 3.5 eV were 0.8 eV too high. Formation energies were checked only for 8 interstitial 3d metals in Si, and were 0.43 eV (16%) from measured ones on average, and mostly too low.", "formation_energies": "They are VASP's, all raised by 0.03 eV, which is our DFT code's difference from it on single points at a charge of −1, each with its own elements. That is because VASP's PAW files here are lighter."}, "values": {"host_band_gap_in_HSE06_eV": 2.64, "stable_charges": [1, 0, -1], "transition_levels": [{"charges": "+1/0", "above_valence_band_eV": 0.32, "below_conduction_band_eV": 2.32}, {"charges": "0/-1", "above_valence_band_eV": 0.99, "below_conduction_band_eV": 1.65}], "formation_energy_with_fermi_level_at_valence_band_top_eV": {"+1": 0.36, "0": 0.67, "-1": 1.66}, "formation_energy_with_fermi_level_in_mid_gap_eV": 0.34, "growth_for_these_energies": {"favours_the_defect": "most", "chemical_potentials_from_elements_at_0_K_eV": {"Cu": -0.15, "Zn": -1.44}, "in_equilibrium_with": ["the phases into which the crystal would decompose, in its place", "solid CuSe from our own calculations", "solid ZnSe from the Materials Project"]}, "unpaired_electrons": {"+1": 2, "0": 1, "-1": 0}, "capture_of_a_carrier": {"charge_before": 0, "captures": "electron", "zero_phonon_line_eV": 1.65, "relaxation_energy_eV": 0.22, "mean_phonon_energy_meV": 25, "huang_rhys_factor": 8.8, "classical_barrier_to_nonradiative_capture_eV": 2.34, "emission_peak_if_radiative_eV": 1.43, "emission_width_at_300_K_eV": 0.26}}, "bader_charges": {"method": "Bader's partition of r²SCAN's density in our DFT code, on VASP's structures and spins, in units of e. They are usually much smaller than formal charges.", "by_the_cell's_charge": {"+1": {"guest": 0.6, "atom_that_it_replaces": 0.84, "nearest_neighbours": [{"element": "Se", "count": 4, "mean_charge": -0.9, "in_the_perfect_crystal": -1.04}]}, "0": {"guest": 0.58, "atom_that_it_replaces": 0.84, "nearest_neighbours": [{"element": "Se", "count": 4, "mean_charge": -0.98, "in_the_perfect_crystal": -1.04}]}, "−1": {"guest": 0.41, "atom_that_it_replaces": 0.84, "nearest_neighbours": [{"element": "Se", "count": 4, "mean_charge": -1.05, "in_the_perfect_crystal": -1.04}]}}}, "second_code": {"method": "Our DFT code repeated the stable states in r²SCAN as single points on VASP's structures and spins, with its own PAW files and its own energies of the elements. It then searched each for a lower electronic state, with the spin free and the atoms held. The structures, the band edges, any change in a larger supercell and any hydrogen-like estimate are taken from the first calculation, so those aren't checked.", "levels_above_valence_band": {"(+1/0)": {"VASP_eV": 0.32, "dft_eV": 0.32, "difference_as_percent_of_the_gap": 0.2}, "(0/−1)": {"VASP_eV": 0.99, "dft_eV": 1.01, "difference_as_percent_of_the_gap": 1.1}}, "formation_energy_from_the_elements_in_mid_gap": {"VASP_eV": 1.6, "dft_eV": 1.64, "difference_as_percent": 2.0}, "search_by_charge": {"+1": "It found no state more than 0.05 eV lower.", "0": "It found no state more than 0.05 eV lower.", "−1": "It found no state more than 0.05 eV lower."}}, "g0w0": {"method": "Our DFT code ran G₀W₀ from r²SCAN, without spin–orbit coupling, on the host's own cell, with a k-mesh of 3×3×3, and on the defect's closed shells, with the supercell's 48 sites and one k-point. A closed shell's quasiparticle gives the level with the atoms held, and our own code corrects that for the cell's size, taking its charge as a point. VASP's energy of the relaxation that follows is added where an electron leaves, and subtracted where one arrives. A level that takes several electrons at once is the mean of its steps. These levels weren't converged in the cell's size or checked against measurements, and a d or f level can depend strongly on the functional from which G₀W₀ starts.", "host's_gap_eV": 3.07, "levels": {"(0/−1)": {"r²SCAN's_level_as_percent_of_HSE06's_gap": 37, "G₀W₀'s_level_above_its_valence_band_eV": 1.28, "as_percent_of_its_gap": 42, "steps": [{"from_charge": -1, "to_charge": 0, "G₀W₀'s_level_with_the_atoms_held_eV": 1.06, "r²SCAN's_relaxation_energy_eV": 0.21}]}}}}, "HSE06": {"method": {"name": "HSE06 supercell at one k-point, with the atoms relaxed from where r²SCAN left them after a search in PBEsol, and corrected for its size, with r²SCAN's changes of energy in a larger supercell of 96 atoms", "program": "Our DFT code, after the semilocal runs in VASP 6.6.1, with our own scripts for the search, the relaxations and the size correction", "known_error": "As it's run here, against 45 measured levels of 3d metals on a site (19 in Si or Ge), this method was 0.18 eV off on average, or 16% of the gap (101% at worst), where guessing mid-gap is 24% off. Any that it didn't find in the gap (7) count as at its edge. That missed our pass mark, since it often mistook the change from one guest to another. As it's run here, 30 levels of 3d metals were 0.18 eV from measured ones on average, or 21% of their mean depth. Any that it didn't find in the gap (5) count as at its edge. The tests of the method as it's run here weren't blind: the calculation, and our rules for which values count, were refined after results on those cases had been seen, though nothing was fitted to them."}, "values": {"host_band_gap_eV": 2.64, "stable_charges": [0, -1], "transition_levels": [{"charges": "0/-1", "above_valence_band_eV": 0.87, "below_conduction_band_eV": 1.76}], "capture_of_a_carrier": {"charge_before": 0, "captures": "electron", "zero_phonon_line_eV": 1.76, "relaxation_energy_eV": 0.26, "mean_phonon_energy_meV": 25, "huang_rhys_factor": 10.2, "classical_barrier_to_nonradiative_capture_eV": 2.19, "emission_peak_if_radiative_eV": 1.51, "emission_width_at_300_K_eV": 0.28}}}, "DD-RSH-CAM": {"method": {"name": "DD-RSH-CAM supercell at one k-point, with the atoms relaxed from where r²SCAN left them after a search in PBEsol, and corrected for its size, with r²SCAN's changes of energy in a larger supercell of 96 atoms", "program": "Our DFT code, after the semilocal runs in VASP 6.6.1, with our own scripts for the search, the relaxations and the size correction", "known_error": "As it's run here, against 42 measured levels of 3d metals on a site (19 in Si or Ge), this method was 0.23 eV off on average, or 19% of the gap (89% at worst), where guessing mid-gap is 24% off. Any that it didn't find in the gap (7) count as at its edge. That missed our pass mark, since it often mistook the change from one guest to another. It gave no value for 3 more. As it's run here, 27 levels of 3d metals were 0.44 eV from measured ones on average, or 51% of their mean depth. We count that as a miss. Any that it didn't find in the gap (7) count as at its edge. It gave no value for 3 more, which may be the harder ones. The tests of the method as it's run here weren't blind: the calculation, and our rules for which values count, were refined after results on those cases had been seen, though nothing was fitted to them."}, "values": {"host_band_gap_eV": 3.37, "stable_charges": [0, -1], "transition_levels": [{"charges": "0/-1", "above_valence_band_eV": 1.99, "below_conduction_band_eV": 1.39}], "capture_of_a_carrier": {"charge_before": -1, "captures": "hole", "zero_phonon_line_eV": 1.99, "relaxation_energy_eV": 0.24, "mean_phonon_energy_meV": 29, "huang_rhys_factor": 8.1, "classical_barrier_to_nonradiative_capture_eV": 3.25, "emission_peak_if_radiative_eV": 1.75, "emission_width_at_300_K_eV": 0.27}}}}, "agreement": "The functionals r²SCAN, HSE06 and DD-RSH-CAM agree that this defect can turn negative (an acceptor level), but not on whether it can also turn positive (a donor level): in r²SCAN it is stable at a charge of +1, 0 and −1; in HSE06 and DD-RSH-CAM at 0 and −1. A level counts here however deep it is, and needn't dope the crystal. The one level that can be compared is (0/−1): r²SCAN, HSE06 and DD-RSH-CAM put it 38%, 33% and 59% of the way up their gaps, and differ by 26% of the gap. These results aren't independent: the hybrids start from r²SCAN's structures and spins, or from each other's, and try no other charge, and r²SCAN takes HSE06's band edges. At a charge of +1 their spins differ, with a net moment of 2 μB in r²SCAN, 2 μB in HSE06 and 0 μB in DD-RSH-CAM.", "formation_energy_from_the_elements_in_mid_gap": {"about": "The guest comes from its element at 0 K, and any atom that it replaces returns to its own, so no compound limits their chemical potentials. The Fermi level is in the middle of HSE06's gap, and each method has its own lowest charge there. The elements have r²SCAN's structures and magnetic orders in each method, but for weak moments and moves worth under 0.05 eV, and any change that r²SCAN found in a larger supercell is added in each. Unless it's noted otherwise, the r²SCAN and rev-vdW-DF2 values are VASP's, shifted by our DFT code's difference from it on single points in r²SCAN. The HSE06 value comes from the same code and supercells as its levels, with no dispersion forces. The rev-vdW-DF2 value comes from single points in VASP on r²SCAN's structures and spins, at each charge within 0.5 eV of the lowest in r²SCAN. HSE06's and rev-vdW-DF2's formation energies haven't been checked against measurements.", "r²SCAN": {"program": "VASP, shifted towards our DFT code", "charge": -1, "energy_eV": 1.64}, "HSE06": {"program": "our DFT code", "charge": -1, "energy_eV": 1.47, "by_charge_with_fermi_level_at_valence_band_top_eV": {"0": 1.91, "−1": 2.79}}, "rev-vdW-DF2": {"program": "VASP, shifted towards our DFT code", "charge": -1, "energy_eV": 1.47}, "agreement": {"on_the_sign": "they agree", "spread_eV": 0.17, "spread_as_percent_of_the_mean_size": 11}}, "explaining_quantities": {"about": "These are for the first supercell, and the charges that came out stable, except those whose energy is only an estimate. Each functional relaxes from the last one's structure, and stops once it's predicted to gain under 8 meV more (16 in r²SCAN, after its first step), so distances may be a few hundredths of an Å off its own minimum, or still the last one's. One k-point can split bonds that should be equal, by as much as 6% for a soft centre in a narrow gap, and so a splitting of that size doesn't show a real distortion. A guest's move off its site may be false too. Orbitals are Kohn–Sham ones at the supercell's one k-point, which misses the band edges, and count from that functional's own valence-band top with no correction for the cell's charge, so they aren't transition levels. The nearest atoms needn't all be bonded.", "host_band_edges_on_r²SCAN's_structure_with_the_mean_potentials_aligned": {"r²SCAN": {"valence_band_top_eV": 0.0, "conduction_band_bottom_eV": 2.12}, "HSE06": {"valence_band_top_eV": -0.35, "conduction_band_bottom_eV": 2.29}}, "host_static_permittivity_in_r²SCAN_principal_values": [8.8, 8.8, 8.8], "r²SCAN": {"moments_and_shares": "within VASP's atomic spheres", "nearest_atoms_of_the_replaced_atom_Å": {"Se": [2.46, 2.46, 2.47, 2.47]}, "by_charge": {"+1": {"no_atom_moved_in_this_functional": true, "nearest_atoms_Å": {"Se": [2.39, 2.39, 2.42, 2.42]}, "guest_off_its_site_Å": 0.05, "largest_move_of_a_host_atom_Å": 0.1, "the_cell's_moment_μB": 2, "moment_on_the_guest_μB": 0.46, "highest_filled_orbital": {"eV": -0.34, "percent_on_the_guest": 16}, "lowest_empty_orbital": {"eV": -0.15, "percent_on_the_guest": 31}}, "0": {"no_atom_moved_in_this_functional": true, "nearest_atoms_Å": {"Se": [2.41, 2.41, 2.41, 2.42]}, "guest_off_its_site_Å": 0.0, "largest_move_of_a_host_atom_Å": 0.1, "the_cell's_moment_μB": 1, "moment_on_the_guest_μB": 0.38, "highest_filled_orbital": {"eV": -0.1, "percent_on_the_guest": 37}, "lowest_empty_orbital": {"eV": 0.24, "percent_on_the_guest": 50}}, "-1": {"no_atom_moved_in_this_functional": true, "nearest_atoms_Å": {"Se": [2.41, 2.42, 2.42, 2.43]}, "guest_off_its_site_Å": 0.01, "largest_move_of_a_host_atom_Å": 0.06, "the_cell's_moment_μB": 0, "highest_filled_orbital": {"eV": 0.82, "percent_on_the_guest": 72}, "lowest_empty_orbital": {"eV": 3.66, "percent_on_the_guest": 1}}}}, "HSE06": {"moments_and_shares": "Hirshfeld's and Voronoi's, in our DFT code", "nearest_atoms_of_the_replaced_atom_Å": {"Se": [2.46, 2.46, 2.47, 2.47]}, "by_charge": {"0": {"nearest_atoms_Å": {"Se": [2.43, 2.43, 2.43, 2.44]}, "guest_off_its_site_Å": 0.0, "largest_move_of_a_host_atom_Å": 0.1, "the_cell's_moment_μB": 1, "moment_on_the_guest_μB": 0.5, "highest_filled_orbital": {"eV": -0.31, "percent_on_the_guest": 9}, "lowest_empty_orbital": {"eV": 0.96, "percent_on_the_guest": 48}}, "-1": {"nearest_atoms_Å": {"Se": [2.44, 2.44, 2.45, 2.45]}, "guest_off_its_site_Å": 0.01, "largest_move_of_a_host_atom_Å": 0.05, "the_cell's_moment_μB": 0, "highest_filled_orbital": {"eV": 0.41, "percent_on_the_guest": 42}, "lowest_empty_orbital": {"eV": 4.25, "percent_on_the_guest": 0}}}}, "DD-RSH-CAM": {"moments_and_shares": "Hirshfeld's and Voronoi's, in our DFT code", "nearest_atoms_of_the_replaced_atom_Å": {"Se": [2.47, 2.47, 2.47, 2.47]}, "by_charge": {"0": {"nearest_atoms_Å": {"Se": [2.47, 2.47, 2.47, 2.47]}, "guest_off_its_site_Å": 0.0, "largest_move_of_a_host_atom_Å": 0.06, "the_cell's_moment_μB": 1, "moment_on_the_guest_μB": 0.9, "highest_filled_orbital": {"eV": -0.4, "percent_on_the_guest": 1}, "lowest_empty_orbital": {"eV": 3.87, "percent_on_the_guest": 74}}, "-1": {"nearest_atoms_Å": {"Se": [2.46, 2.46, 2.46, 2.47]}, "guest_off_its_site_Å": 0.01, "largest_move_of_a_host_atom_Å": 0.05, "the_cell's_moment_μB": 0, "highest_filled_orbital": {"eV": 0.16, "percent_on_the_guest": 22}, "lowest_empty_orbital": {"eV": 4.98, "percent_on_the_guest": 0}}}}}, "structure": {"host": {"relaxed_in": "r²SCAN", "relaxed_by": "our DFT code", "cell": {"a": 5.738}, "sites": [["Mg", "1a", 0, 0, 0], ["Zn", "3c", 0, 0.5, 0.5], ["Se", "4e", 0.2562, 0.2562, 0.2562]], "starting_structure": "an ordered model of a disordered alloy, made by putting other elements into a structure from the Materials Project or the Crystallography Open Database and relaxing it with the learned potential PET-OMat"}, "defect_in_r²SCAN": {"supercell_vectors_Å": [[-5.738, -5.738, 5.738], [-5.738, 5.738, 5.738], [-5.738, 0.0, -11.475]], "the_16_nearest_atoms_from_the_guest_by_charge_Å": {"+1": [["Se", 1.51, -1.26, -1.34], ["Se", -1.51, -1.26, 1.36], ["Se", -1.47, 1.39, -1.32], ["Se", 1.47, 1.39, 1.34], ["Mg", -0.01, -2.75, -2.82], ["Mg", 0.02, -2.75, 2.83], ["Zn", -2.88, -2.81, -0.01], ["Mg", 0.0, 2.88, -2.83], ["Zn", 2.9, -2.81, 0.02], ["Mg", 0.0, 2.88, 2.84], ["Zn", -2.89, 0.03, -2.86], ["Zn", 2.9, 0.03, 2.87], ["Zn", 2.89, 2.9, -0.02], ["Zn", -2.88, 2.91, 0.03], ["Zn", 2.92, 0.06, -2.89], ["Zn", -2.91, 0.06, 2.9]], "0": [["Se", 1.48, -1.3, -1.39], ["Se", -1.49, -1.3, 1.39], ["Se", -1.48, 1.31, -1.39], ["Se", 1.47, 1.32, 1.4], ["Mg", 0.0, -2.8, 2.83], ["Mg", 0.0, -2.8, -2.84], ["Mg", -0.01, 2.82, -2.84], ["Zn", 2.86, 2.81, 0.0], ["Mg", 0.01, 2.82, 2.85], ["Zn", 2.86, -2.81, -0.01], ["Zn", -2.86, 2.81, 0.0], ["Zn", -2.86, -2.82, 0.0], ["Zn", 2.89, 0.0, 2.9], ["Zn", -2.9, 0.0, -2.89], ["Zn", 2.91, -0.01, -2.9], ["Zn", -2.92, -0.01, 2.9]], "-1": [["Se", 1.45, -1.37, -1.36], ["Se", -1.44, -1.37, 1.37], ["Se", -1.44, 1.38, -1.37], ["Se", 1.44, 1.38, 1.38], ["Mg", 0.03, -2.83, -2.83], ["Zn", -2.84, 0.04, -2.83], ["Mg", -0.01, 2.86, -2.83], ["Mg", -0.03, -2.84, 2.85], ["Zn", 2.86, -0.04, -2.83], ["Zn", 2.85, 0.04, 2.84], ["Zn", -2.85, -0.04, 2.84], ["Zn", -2.85, 2.85, -0.02], ["Zn", 2.85, 2.84, 0.04], ["Mg", 0.02, 2.86, 2.85], ["Zn", -2.85, -2.86, 0.05], ["Zn", 2.86, -2.86, -0.04]]}}}, "notes": {"on all the methods": ["Charges from +3 to −3 were calculated, in a supercell of 48 atoms whose images lie 9.9 Å apart. There, at one mean-value k-point, away from Γ, VASP relaxed 34 defect structures with PBEsol, and then, with r²SCAN, the best at each charge that the defect held. A relaxation stops, often at its first step in the second functional, once it is predicted to gain under 4 meV more in the first or 8 meV in the second (16 after its first step), and that gain is counted. One that runs out of steps may have up to 50 meV left. The size correction (after Kumagai and Oba) uses a static permittivity of 8.8. Of the structures in PBEsol, 12 began from random distortions, at charges of +1, 0 and −1. Where PBEsol left other forms near the best there, the lowest few were relaxed in r²SCAN too. That stage found no clearly lower state that is counted.", "Only the nearest neighbours are listed, so longer bonds may be left out.", "Every value leaves out spin–orbit coupling, which in r²SCAN narrows the host's gap by 0.12 eV (6%).", "The host was relaxed with its symmetry kept. On a coarser k-mesh that both codes took, VASP's gap with the supercell's PAW files differs from our DFT code's in HSE06 by −0.017 eV (−0.7%), and in DD-RSH-CAM by −0.040 eV (−1.2%).", "DD-RSH-CAM's share of exact exchange comes from the electronic permittivity in r²SCAN, and wasn't made self-consistent. Fitted to the screening in the random-phase approximation on r²SCAN's bands, its inverse range is 1.21 Å⁻¹.", "The search can still miss a lower structure. In 91 settled defects of a random sample, twelve further random starting structures at each charge that they held lowered the least energy at some Fermi level by over 0.1 eV in 11, in r²SCAN's first supercell. The median of those falls was 0.4 eV (17% of the gap), and the largest 1.9 eV. Counting unstable charges too, 27 of 424 states fell by over 0.1 eV. This record's values include no such further random structures.", "To scale any error here, 0.1 eV is 3.8% of this crystal's gap in HSE06. The tests and other runs of ours that the methods' notes cite mostly used earlier builds of the programs."], "on r²SCAN": ["Aligned by the mean electrostatic potential, HSE06's valence-band top lies 0.35 eV below r²SCAN's, and its conduction-band bottom 0.17 eV above r²SCAN's, whose gap is 2.12 eV with the supercell's settings. Unless it is said below, a deep level stays put while those edges move, so its depth changes by that edge's shift.", "With r²SCAN, VASP also relaxed the states that are stable or nearly so in a larger supercell, of 96 atoms whose images lie 14.1 Å apart, and corrected them likewise. That changed their energies by −0.25 eV at +1, −0.02 eV at 0 and −0.01 eV at −1. The results include those changes, while the structures and the relaxation that follows a capture are the first cell's. Any other charge takes the change of the nearest one that was repeated. Counting from the valence-band top, the first cell alone gave (+1/0) at 0.09 eV; (0/−1) at 0.98 eV. A still larger cell might move (+1/0) by up to as much again, either way.", "At a charge of −1, it has 4 Se at 2.42 Å, where Zn had 4 Se at 2.46 Å. At a charge of 0, with one unpaired electron and 49% of the atoms' spin on one Cu, it has 4 Se at 2.41 Å, where Zn had 4 Se at 2.46 Å. At a charge of +1, with two unpaired electrons and 32% of the atoms' spin on one Cu, it has 4 Se at 2.39 to 2.42 Å, where Zn had 4 Se at 2.46 Å.", "These energies put the crystal 14 meV per atom above its competing phases of other formulas, which is within the functional's error, so it is taken as level with them, which narrows the chemical potentials' range or fixes them.", "At a charge of 0 the defect can capture an electron from the conduction-band bottom, which frees 1.65 eV. The atoms then move, by 2.7 amu^½ Å in mass-weighted distance, and give 0.22 eV to phonons, so the emission peaks at 1.43 eV. Of that relaxation, 0.10 eV is the correction for the cell's size, mostly for the ions' polarisation beyond it. The motion and its forces are only those within the cell. By the forces that set off that motion, the phonons' mean energy is 25 meV, and so the Huang–Rhys factor is 8.8. That makes the band 0.17 eV wide at half its height in the cold, and 0.26 eV at 300 K. The two states' parabolas cross 2.3 eV up, which is the classical barrier to capture without light. Any error in HSE06's gap passes into these energies. Stiff modes rule the phonons' mean energy, so the Huang–Rhys factor is a lower bound. This isn't the light of a transition within Cu's own d or f shells, which wasn't calculated. In our tests of an earlier version of this method in GaN, emission peaks were 0.15 to 0.9 eV too low, or 4 to 26% of its gap.", "Where Cu has a partly filled d or f shell, its levels are less sure, since r²SCAN misplaces such a shell.", "These numbers aren't settled, and are only for information. With the Fermi level at the valence-band top, the formation energy came out at 1.41 eV at a charge of +2.", "With the Fermi level at the valence-band top, the formation energy is 2.08 eV at a charge of +3. By these runs that charge is never stable, and in a larger cell the defect may not keep it.", "With the Fermi level less than 0.98 eV below the conduction-band bottom its energy is below zero, so it would form until it had pushed the Fermi level back.", "The level (+1/0) lies inside r²SCAN's own valence band, and would leave the gap if it moved with that edge to HSE06's. HSE06 often makes so wide a gap too narrow, by a few tenths of an eV or, in the widest, by over 2 eV, so levels may lie further from one edge or both than is given, and one just inside the true gap may be missed. The edges' error also passes into the formation energies of charged states, and of those with a shallow or localised carrier.", "The chemical potentials rest on energies at 0 K in r²SCAN, by our DFT code, of the elements, the host and any competing phases, each relaxed within its symmetry and searched for lower magnetic states in small cells. Those phases were picked from lists of known and predicted crystals by earlier calculations and learned potentials' estimates, so one may have been missed. Unmeasured cells that seem to be only the host with a little of the guest weren't counted.", "The formation energy depends only on the difference between the two chemical potentials, and other pairs may give the same."], "on HSE06": ["Our DFT code then relaxed the perfect cell and six of the defect's structures in HSE06, on the same lattice. The perfect cell's atoms hardly moved. The valence-band top and the gap of 2.64 eV are HSE06's by our DFT code for the crystal's own cell, whose atoms were relaxed likewise, but on a k-mesh and with its symmetry kept. That hardly changed the gap.", "At each structure's end our DFT code searched for a lower electronic state, with the net spin free. The atoms were held in that search, so it can miss a state that is lower only once they have moved. At a charge of +3 it found a state 0.14 eV lower, with a net moment of 4.0 μB, which isn't counted, since a carrier is in a band or a wide orbital there, which gains too much by exchange with itself in so small a cell.", "With r²SCAN, VASP also relaxed the states that are stable or nearly so in a larger supercell, of 96 atoms whose images lie 14.1 Å apart, and corrected them likewise. That changed their energies by −0.25 eV at +1, −0.02 eV at 0 and −0.01 eV at −1. HSE06 wasn't run in that cell, and its energies at those charges are given the same changes. A still larger cell might move a level by up to as much again, either way. Any other charge takes the change of the nearest one that was repeated.", "As the Fermi level rises through the gap, the defect's charge goes from 0 to −1. (0/−1) lies 0.87 eV above the valence-band top and 1.76 eV below the conduction-band bottom. No positive state was found to be stable in the gap (though +1 misses by under 0.01 eV).", "Counting from the valence-band top, the study from r²SCAN's energies, in the same gap, has (+1/0) at 0.32 eV; (0/−1) at 0.99 eV.", "At a charge of −1, it has 4 Se at 2.45 Å, where Zn had 4 Se at 2.46 Å. At a charge of 0, with one unpaired electron and 50% of the atoms' spin on one Cu, it has 4 Se at 2.43 Å, where Zn had 4 Se at 2.46 Å.", "The defect's own relaxation in HSE06 gained 0.03 eV at +3, 0.03 eV at +2, 0.02 eV at +1, 0.01 eV at 0 and 0.01 eV at −1.", "At a charge of 0 the defect can capture an electron from the conduction-band bottom, which frees 1.76 eV. The atoms then move, by 2.9 amu^½ Å in mass-weighted distance, and give 0.26 eV to phonons, so the emission peaks at 1.51 eV. Of that relaxation, 0.11 eV is the correction for the cell's size, mostly for the ions' polarisation beyond it. The motion and its forces are only those within the cell. By the forces that set off that motion, the phonons' mean energy is 25 meV, and so the Huang–Rhys factor is 10. That makes the band 0.19 eV wide at half its height in the cold, and 0.28 eV at 300 K. The two states' parabolas cross 2.2 eV up, which is the classical barrier to capture without light. Any error in HSE06's gap passes into these energies. Stiff modes rule the phonons' mean energy, so the Huang–Rhys factor is a lower bound. This isn't the light of a transition within Cu's own d or f shells, which wasn't calculated. This hybrid's light, as it's calculated here, wasn't checked against measurement.", "Where Cu has a partly filled d or f shell, its levels are less sure, since its starting structures and spins come from semilocal functionals, and a hybrid too can misplace such a shell.", "HSE06 often makes so wide a gap too narrow, by a few tenths of an eV or, in the widest, by over 2 eV, so levels may lie further from one edge or both than is given, and one just inside the true gap may be missed."], "on DD-RSH-CAM": ["Our DFT code then relaxed the perfect cell and seven of the defect's structures in DD-RSH-CAM, on the same lattice. The perfect cell's atoms moved by up to 0.02 Å, which gained 0.03 eV, and the defect's structures were given the same moves beforehand. The valence-band top and the gap of 3.37 eV are DD-RSH-CAM's by our DFT code for the crystal's own cell, whose atoms were relaxed likewise, but on a k-mesh and with its symmetry kept. That widened the gap by 0.01 eV. DD-RSH-CAM's share of exact exchange falls from 100% at short range to 17% at long range, which is the inverse of the crystal's electronic permittivity, and is half way between at 0.4 Å.", "At each structure's end our DFT code searched for a lower electronic state, with the net spin free. The atoms were held in that search, so it can miss a state that is lower only once they have moved. At a charge of +1 it found a state 0.79 eV lower, with a net moment of 0.0 μB, which isn't counted, since a carrier is in a band or a wide orbital there, which gains too much by exchange with itself in so small a cell.", "With r²SCAN, VASP also relaxed the states that are stable or nearly so in a larger supercell, of 96 atoms whose images lie 14.1 Å apart, and corrected them likewise. That changed their energies by −0.25 eV at +1, −0.02 eV at 0 and −0.01 eV at −1. DD-RSH-CAM wasn't run in that cell, and its energies at those charges are given the same changes. A still larger cell might move a level by up to as much again, either way. Any other charge takes the change of the nearest one that was repeated.", "As the Fermi level rises through the gap, the defect's charge goes from 0 to −1. (0/−1) lies 1.99 eV above the valence-band top and 1.39 eV below the conduction-band bottom. No positive state was found to be stable in the gap.", "Counting from the valence-band top, the study from r²SCAN's energies, in HSE06's gap of 2.6 eV, has (+1/0) at 0.32 eV; (0/−1) at 0.99 eV. That puts (+1/0) 2.32 eV and (0/−1) 1.65 eV below HSE06's conduction-band bottom.", "At a charge of −1, it has 4 Se at 2.46 Å, where Zn had 4 Se at 2.47 Å. At a charge of 0, with one unpaired electron and 90% of the atoms' spin on one Cu, it has 4 Se at 2.47 Å, where Zn had 4 Se at 2.47 Å.", "In DD-RSH-CAM some of the charge is in a band at a charge of +3 and +2, so those are left out.", "The defect's own relaxation in DD-RSH-CAM gained 0.04 eV at +1, 0.04 eV at 0 and 0.02 eV at −1.", "At a charge of −1 the defect can capture a hole from the valence-band top, which frees 1.99 eV. The atoms then move, by 1.8 amu^½ Å in mass-weighted distance, and give 0.24 eV to phonons, so the emission peaks at 1.75 eV. Of that relaxation, 0.13 eV is the correction for the cell's size, mostly for the ions' polarisation beyond it. The motion and its forces are only those within the cell. By the forces that set off that motion, the phonons' mean energy is 29 meV, and so the Huang–Rhys factor is 8.1. That makes the band 0.20 eV wide at half its height in the cold, and 0.27 eV at 300 K. The two states' parabolas cross 3.2 eV up, which is the classical barrier to capture without light. Any error in DD-RSH-CAM's gap passes into these energies. Stiff modes rule the phonons' mean energy, so the Huang–Rhys factor is a lower bound. This isn't the light of a transition within Cu's own d or f shells, which wasn't calculated. This hybrid's light, as it's calculated here, wasn't checked against measurement.", "Where Cu has a partly filled d or f shell, its levels are less sure, since its starting structures and spins come from semilocal functionals, and a hybrid too can misplace such a shell.", "These further numbers aren't settled. Another state at a charge of +1 isn't counted, since some of the charge is in a band. If it is counted, then by DD-RSH-CAM's own states, at +3, +2, +1, 0 and −1, (+1/0) lies 0.04 eV above the valence-band top. The energy of so spread a hole depends on the cell. At its one k-point, the perfect crystal's highest filled level lies 0.42 eV below the valence-band top, and the hole gains up to 0.30 eV by exchange with itself."]}, "run_times": ["HSE06 single point, with a search for lower states, in our DFT code, 2 runs (48 atoms): 196 to 452 s each on 8 vCPUs (Intel Xeon).", "HSE06 relaxation, with a search for lower states, in our DFT code, 7 runs (48 atoms): 89 to 2,587 s each on 8 vCPUs (AMD EPYC, Intel Xeon).", "HSE06 band edges of the host in our DFT code, 2 runs (8 atoms): 18 to 49 s each on 16 vCPUs (Intel Xeon).", "HSE06 relaxation of the host's own cell in our DFT code (8 atoms): 14 s on 8 vCPUs (AMD EPYC).", "DD-RSH-CAM single point, with a search for lower states, in our DFT code, 2 runs (48 atoms): 459 to 4,635 s each on 8 vCPUs (Intel Xeon).", "DD-RSH-CAM relaxation, with a search for lower states, in our DFT code, 9 runs (48 atoms): 588 to 7,979 s each on 8 vCPUs (AMD EPYC, Intel Xeon).", "DD-RSH-CAM band edges of the host in our DFT code, 2 runs (8 atoms): 22 to 24 s each on 16 vCPUs (Intel Xeon).", "DD-RSH-CAM relaxation of the host's own cell in our DFT code (8 atoms): 32 s on 8 vCPUs (Intel Xeon).", "HSE06 single point of a reference in our DFT code, 2 runs (1 to 2 atoms): 14 to 20 s each on 8 vCPUs (AMD EPYC).", "r²SCAN single point, with a search for lower states, in our DFT code, 4 runs (48 atoms): 40 to 124 s each on 8 vCPUs (AMD EPYC, Intel Xeon).", "r²SCAN single point of a reference in our DFT code, 2 runs (1 to 2 atoms): 4 s each on 8 vCPUs (AMD EPYC).", "G₀W₀ of the host in our DFT code (8 atoms): 21 s on 16 vCPUs (Intel Xeon).", "G₀W₀ of a doped supercell in our DFT code (48 atoms): 131 s on 16 vCPUs (AMD EPYC)."]}